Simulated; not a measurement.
{"material": "amorphous SiO₂/largely crystalline HfO₂ with an oxide layer of 75% Gd and 25% Zr", "family": "dipole layers between amorphous silica and largely crystalline hafnia", "design": {"dopant": "Zr", "codopant": "Gd", "share": 75}, "added_cations_1e14_per_cm2": {"Gd": 5.44, "Zr": 1.81}, "method": "Learned potentials made this structure. NEP89 quenched the two films, and PET-MAD relaxed them, and then, with every mass set to 25 u, melted the middle of the stack at 5000 K, held it at 3200 K for 4.5 ps, cooled it to 1400 K in 9 ps and then to 100 K, and relaxed it. r²SCAN in VASP at 420 eV (PAW, Γ point, dipole correction) then relaxed it for up to 12 steps, towards 0.12 eV/Å. Atoms tagged 0 stayed where the potentials put them, and those tagged 2 moved as one body. A threshold shift is the vacuum step of a blank, which is the same stack with a layer of HfO₂, less this stack's. The learned potential is poor for open 4f shells, so it melted Y in place of Gd, and only the DFT relaxation tells the two apart. There Gd is trivalent, with its 4f electrons held in the core, so their levels are left out of the gap. Our DFT code has no PAW file of Eu, Gd or Yb with 4f in the core, so VASP calculated these cells. The undoped ones are our DFT code's.", "check_against_measurements": {"summary": "This method missed its check against measured shifts twice. At first, against the stack with no layer, only three of La, Al, Y, Mg and Sc had the right sign, where four were asked. The blank was brought in after that, and Ti, Ta, Sr and three lanthanides were tried, the last with Y standing in for them in the melt. Differences between layers were then 0.32 V off (root mean square), where 0.25 was allowed and predicting no change gives 0.44. Against the blank, ten of the 11 shifts were too negative, and two of the three measured as positive weren't reproduced. The most negative shift was about twice the largest reported for it, and for the four new elements with negative measured shifts, differences were no better than predicting none. So the check supports a large change's direction, and not its size. Most measured doses are unknown, and two values are inferred from abstracts. The other elements, and the gap, thickness and energy, are unchecked.", "properties": {"threshold shift": {"bar": "missed, with differences between layers 0.32 V off, where 0.25 was allowed and predicting no change gives 0.44, and two of three measured positive shifts not reproduced", "least_change_taken_as_resolved": "0.75 V"}}}, "limits": "There is no silicon channel, gate metal or fixed charge, and the layer was put at the interface by hand. The potentials have no explicit long-range electrostatics. PET-MAD's energies favour large dipoles more than r²SCAN's do, so it probably exaggerates differences between layers. The slab's free faces can set its gap. The melt's height is fixed by an assumed volume for each oxide, which the added thickness mostly repeats.", "zero_of_the_shifts": "The blank only adds HfO₂ to HfO₂, which should shift nothing, yet its vacuum step lies 0.26 ± 0.05 V from that of the stack with no layer, for an unknown cause. So the zero of these shifts is unsure by about that much, and those from the blank were mostly more negative than the measured ones. This layer's mean shift is negative from the blank and positive from the stack with no layer, so the calculation doesn't show which way it moves a threshold.", "cells": 128, "threshold_shift_V": {"mean": -0.244, "standard_error": 0.07}, "added_thickness_angstrom": {"mean": 2.614, "standard_error": 0.021}, "slab_gap_r2SCAN_plus_HSE06_opening_eV": {"mean": 5.067, "standard_error": 0.049}, "energy_per_cation_from_crystalline_oxide_eV": {"mean": -0.064, "standard_error": 0.029}, "single_cells_shifts_V": [0.28, 0.08, -1.18, 0.05, -0.05, -1.16, -2.15, -0.99, -0.93, -1.44, -1.17, -0.44, -0.72, -0.44, -0.01, 1.21, -1.53, -0.67, 0.68, 0.29, -1.17, 0.28, -0.96, -0.0, 0.28, -0.99, -1.61, -0.58, -1.16, -0.98, 0.4, -1.07, -0.46, -0.36, 0.55, -0.72, 0.25, -0.65, -0.09, -1.48, -1.38, -0.03, -0.61, -0.28, 0.35, 0.11, -0.02, 0.31, 0.71, 0.21, 0.43, -0.41, -1.75, -0.15, 0.11, 0.42, 0.54, -0.57, 0.04, -1.08, 0.07, 0.66, -0.72, 0.47, -0.58, 0.16, -0.65, 0.95, -0.85, 0.38, -0.05, -0.06, 2.02, 1.03, -0.63, -0.33, 1.21, -0.26, -0.72, -0.63, 0.16, -1.9, -0.79, -0.38, 1.34, 1.1, -1.28, 0.19, 0.02, -0.71, -0.9, 0.36, 1.04, 1.61, -0.73, -0.17, -0.57, 0.17, -0.12, -1.4, -0.18, -0.19, -0.42, 0.2, -0.08, -2.21, -0.28, -0.0, -0.32, -1.29, -0.23, 0.28, -1.11, -0.21, 0.42, 0.29, 0.12, -1.13, 0.47, 0.69, -0.12, -1.2, 0.91, 1.2, -1.63, 0.14, -0.0, -0.02], "report": "Means over 128 cells, each ± its standard error. Learned potentials melted, quenched and relaxed them, and r²SCAN relaxed their middles further.\nThreshold shift from the blank: −0.24 ± 0.07 V. Single cells scatter by 0.79 V, with quartiles of −0.73, −0.16 and +0.28 V.\nThat is a dipole of −0.09 ± 0.03 D for each added cation, counted positive where the hafnia's side is positive.\nFrom the stack with no layer, the shift would be +0.02 ± 0.08 V. The check against measurements didn't settle which zero is better. The two zeros give opposite signs here.\nFormal ionic charges on the same atoms, with no electronic screening, would give −0.20 ± 0.31 V from the blank.\nMeasured with Gd alone, in other stacks: about −0.35 V from a cap of unknown dose, though +0.11 V without the gate's silicon overlayer (Caraveo-Frescas et al., Applied Physics Letters, 2012).\nNo measured shift was compared for Zr.\nGd: effective coordination number 5.3, with Gd–O bonds of 2.29 Å. Of its oxygens, 43% also bind Si and 56% Hf. Its depths have a standard deviation of 1.9 Å.\nZr: effective coordination number 5.0, with Zr–O bonds of 2.07 Å. Of its oxygens, 32% also bind Si and 56% Hf. Its depths have a standard deviation of 1.8 Å.\nAgainst the stack with no layer, Si–O–Si bridges change by −2.4 ± 0.2 a cell, and oxygens on just one Si by +4.8 ± 0.4. Against the blank, whose HfO₂ itself opens about two bridges, they change by −0.3 ± 0.2 and +0.7 ± 0.4.\nThickness added to the stack with no layer: +2.61 ± 0.02 Å. The melt was held 2.74 Å taller, by an assumed 37.8 Å³ for each added cation with its oxygen, so this thickness mostly repeats an input.\nGap of the whole slab: 5.07 ± 0.05 eV, against 5.09 in the blank. It is r²SCAN's mean of 3.99 eV, plus the 1.08 eV that HSE06 adds in 4 of the cells.\nIn r²SCAN the highest filled state lies 93% on O, with 28% in the two unmelted outer layers. In r²SCAN the lowest empty state lies 60% on Hf, 17% on O, 13% on Zr, 7% on Gd, with 55% in the two unmelted outer layers. A state's shares are of its weight inside VASP's PAW spheres, and another division would give other shares.\nEnergy to take in a cation from Gd₂O₃ (space group 206, relaxed in r²SCAN in VASP) and ZrO₂ (space group 14, relaxed in r²SCAN in VASP): −0.06 ± 0.03 eV. It includes what the fast quench leaves in the glass.\nThe learned potential is poor for open 4f shells, so it melted Y in place of Gd, and only the DFT relaxation tells the two apart. The undoped ones are our DFT code's.\nr²SCAN's root mean square force on the melted atoms was 0.29 eV/Å before it relaxed them. The largest force left in a cell has a median of 0.19 eV/Å, and is at most 4.46.", "run_times": ["melt and quench of 2 cells with the learned potential PET-MAD, 64 runs (165 atoms): 2,067 to 12,737 s each on 4 vCPUs (AMD EPYC, Intel Xeon).", "r²SCAN relaxation in VASP, 128 runs (165 atoms): 1,001 to 4,158 s each on 16 vCPUs (AMD EPYC, Intel Xeon).", "HSE06 single point in VASP, 4 runs (165 atoms): 1,374 to 1,859 s each on 16 vCPUs (AMD EPYC, Intel Xeon)."]}